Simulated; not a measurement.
{"formula": "BaPd2SnAs", "space_group": "I4/mmm", "property": "relaxed structure and formation energy", "method": {"name": "r²SCAN", "program": "dft", "known_error": "On compounds other than oxides and halides in our tests, it missed measured formation enthalpies by 0.06 eV per atom and volumes by 1.6% on average. Its competing phases and elements may have used any of our builds. Put on one zero, their energies agreed within 0.13 meV per atom in nine of ten, but about one magnetic run in fifty ended in another state."}, "notes": ["A learned potential took the relaxation's first steps, and DFT finished it. No distortion of lower symmetry was looked for, except any that an order of spins or orbitals brings, so the crystal may be unstable against one.", "The values with spin–orbit coupling rest on a further run, with no atom moved. All the others leave it out.", "The hull is built from a list of measured and predicted phases of these elements, in the same method. Most of those were relaxed by a learned potential and then loosely by DFT, which in a few left the potential's cell as it was.", "In our tests the cohesive energies of 22 transition metals missed by 0.4 eV per atom on average, and a compound carries its elements' errors in proportion.", "The states at the Fermi level are averaged over about 0.1 eV.", "A label such as Pd1 counts that element's sites, in the structure's order.", "Our list of phases has no other structure of this formula, so none was compared.", "r²SCAN puts grey tin, the reference for Sn, about 0.1 eV per atom too far below white tin, the metal (against the real difference in Mehl et al., arXiv:2010.07168). So a metal's formation energy can be about 0.1 eV too high for each Sn atom, as our fit to measured intermetallics also finds, with a wide scatter. That changes its energy above the hull only where elemental Sn is a competing phase."], "values": {"formation_energy_eV_per_atom": -0.817, "energy_above_hull_meV_per_atom": 25, "cohesive_energy_eV_per_atom": 4.09, "band_gap_eV": 0.0, "states_at_fermi_level_per_eV_per_atom": 0.36, "unenhanced_sommerfeld_coefficient_mJ_per_K2_per_mol_of_atoms": 0.85, "density_g_per_cm3": 8.0, "volume_Å3_per_atom": 22.58, "magnetic_order": "none", "formation_energy_with_spin_orbit_eV_per_atom": -0.814, "band_gap_with_spin_orbit_eV": 0.0, "states_at_fermi_level_with_spin_orbit_per_eV_per_atom": 0.36, "dimensions_of_bonding": 3, "is_polar": false, "nearest_neighbours_Å": {"Pd–As": 2.63, "Pd–Sn": 2.73, "Ba–As": 3.39}, "neighbours": {"Ba": "4 As at 3.39 Å, 8 Pd (4 at 3.40 and 4 at 3.51 Å) and 4 Sn at 3.77 Å", "Pd1": "4 As at 2.65 Å, 4 Pd at 3.19 Å and 4 Ba at 3.40 Å", "Pd2": "1 As at 2.63 Å and 4 Sn at 2.73 Å", "Sn": "4 Pd at 2.73 Å, 4 Sn at 3.19 Å and 4 Ba at 3.77 Å [distorted cuboctahedron]", "As": "5 Pd (1 at 2.63 and 4 at 2.65 Å), 1 As at 2.80 Å and 4 Ba at 3.39 Å"}, "lowest_mixture_of_other_formulas": [{"formula": "BaPdAs", "space_group": "P-6m2", "share_of_atoms": 0.6, "formation_energy_eV_per_atom": -1.069, "structure_is_from": "the Materials Project"}, {"formula": "PdSn", "space_group": "Pnma", "share_of_atoms": 0.4, "formation_energy_eV_per_atom": -0.503, "structure_is_from": "the Materials Project"}], "energy_above_that_mixture_meV_per_atom": 25}, "structure": {"cell": {"a": 4.505, "c": 22.249}, "sites": [["Ba", "4e", 0, 0, 0.1144], ["Pd", "4c", 0, 0.5, 0], ["Pd", "4e", 0, 0, 0.319], ["Sn", "4d", 0, 0.5, 0.25], ["As", "4e", 0, 0, 0.4371]], "relaxed_in": "r²SCAN", "before_relaxation": {"source": "a calculated one, made by putting other elements into a structure from the Materials Project or the Crystallography Open Database and relaxing it with the learned potential PET-OMat", "space_group": "I4/mmm", "cell": {"a": 4.524, "c": 22.527}, "sites": [["Ba", "4e", 0, 0, 0.1154], ["Pd", "4c", 0, 0.5, 0], ["Pd", "4e", 0, 0, 0.3205], ["Sn", "4d", 0, 0.5, 0.25], ["As", "4e", 0, 0, 0.4363]]}}, "notes_on_the_results": {"notes": ["Through its 4 As, Ba shares edges with 4 Ba and 4 Pd, and corners with 4 Ba (Ba–As–Ba 140°) and 12 Pd. Through its 4 As, Pd1 shares edges with 4 Ba and 6 Pd, and corners with 8 Ba and 4 Pd (Pd–As–Pd 122°). Through its 1 As, Pd2 shares corners with 4 Ba and 4 Pd (Pd–As–Pd 122°). That count leaves out Sn.", "The formation energy is relative to bcc Ba, fcc Pd (ferromagnetic in r²SCAN, unlike the real metal; the moments lower that metal by about 10 meV per Pd atom), grey Sn and black As (not its usual form).", "No lower state came from starting with parallel spins."]}, "run_times": {"relaxation_and_ground_state": ["r²SCAN single point, 5 runs (10 atoms): from 6 s (144 k-points, light settings) to 37 s (512 k-points) on 4 vCPUs (Intel Xeon), summing to 88 s.", "r²SCAN relaxation (10 atoms, 243 k-points, 5 steps): 18 s on 16 vCPUs (Intel Xeon).", "r²SCAN single point with band energies (10 atoms, 243 k-points, bands at 127 k-points): 8 s on 16 vCPUs (AMD EPYC).", "r²SCAN single point with density of states (10 atoms, 147 k-points, 1,176-point k-mesh for the density of states): 15 s on 16 vCPUs (Intel Xeon).", "r²SCAN+SOC single point with density of states (10 atoms, 147 k-points, 1,176-point k-mesh for the density of states): 19 s on 16 vCPUs (AMD EPYC).", "Together these used 22 vCPU-minutes."]}}